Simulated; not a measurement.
{"formula": "Y6SnSi2", "space_group": "Immm", "property": "magnetic ground state among collinear orders", "method": {"name": "r²SCAN", "program": "dft", "known_error": "On metals with no moment on V to Ni or in an f shell in our tests, it told rightly whether a magnet has a net moment or is an antiferromagnet in 4 of 7, gave moments to 7 of 18 that have no magnetic order, and made weak magnets' moments several times too large. Its competing phases and elements may have used any of our builds. Put on one zero, their energies agreed within 0.13 meV per atom in nine of ten, but about one magnetic run in fifty ended in another state."}, "notes": ["The moments are spins alone, and a site's is that within a sphere whose radius is about 0.4 of its atom's shortest bond.", "A label such as Y1 counts that element's sites, in the structure's order.", "The values with spin–orbit coupling rest on a further run, with no atom moved and the spins started along c. All the others leave it out."], "caution": "Some of these results are doubtful; see the notes after them.", "structure": {"cell": {"a": 9.501, "b": 9.692, "c": 10.346}, "sites": [["Y", "8l", 0, 0.2043, 0.2395], ["Y", "8m", 0.2965, 0, 0.321], ["Y", "8n", 0.2776, 0.1845, 0], ["Sn", "2a", 0, 0, 0], ["Sn", "2c", 0.5, 0.5, 0], ["Si", "4g", 0, 0.372, 0], ["Si", "4j", 0.5, 0, 0.1153]], "relaxed_in": "r²SCAN", "starting_structure": "a calculated one from the Alexandria database"}, "values": {"magnetic_order": "ferrimagnetic", "kind_of_order_is_decided_in_this_method": false, "net_moment_μB_per_formula_unit": 0.19, "magnetisation_T": 0.009, "site_moments_μB": {"Y1": [0.12, -0.12], "Y2": [0.07, -0.07], "Y3": 0.03}, "spin_polarisation_at_fermi_level_percent": -9, "with_spin_orbit": {"net_spin_moment_μB_per_formula_unit": 0.21}, "without_it_on_the_same_k_points": {"net_spin_moment_μB_per_formula_unit": 0.21}, "list_of_orders": [{"order": "weak moments", "energy_meV_per_magnetic_atom": -3.3}, {"order": "parallel spins", "energy_meV_per_magnetic_atom": 0}, {"order": "no moments", "energy_meV_per_magnetic_atom": 3.7}]}, "ground_state": {"method": "r²SCAN", "program": "dft", "energy_above_hull_meV_per_atom": 46}, "notes_on_the_results": {"notes": ["By their coarse meshes of k-points, the list's energies can be several meV off.", "The polarisation is averaged over about 0.1 eV, and is negative since it favours the minority spin.", "The magnetic order is undecided, since the lowest states are too close to rank with confidence. One of them has a net moment of 1.5 μB per formula unit, and the values are for another. Spins are opposed in half of the Y1–Y2 pairs at 3.51 Å and in none at 3.54 Å. DFT often gives a metal weak moments that the real one lacks, so this one's may not be real.", "This is the lowest state found from eight collinear starts. The list's distances and energies, per magnetic atom, are from rougher runs with fewer k-points, on the structure relaxed from parallel spins. With the two compared states relaxed and with the full k-points, the best other state whose large spins aren't parallel, which has no moments, lies 6.1 meV per magnetic atom higher. The atoms that count as magnetic here are 2/3 of the Y."]}}